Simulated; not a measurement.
{"formula": "Cs4InCl5", "space_group": "I4", "property": "effective masses", "method": {"name": "r²SCAN+rVV10 without spin–orbit coupling or phonons, as the bare bands' conductivity masses, averaged over each edge's carriers at 300 K", "program": "The DFT code and BoltzTraP2 26.3.1", "known_error": "In our tests against HSE06 with spin–orbit coupling, r²SCAN's mean masses were 8% off for the electrons of 12 semiconductors and 13% off for the holes of nine, which were mostly too light."}, "notes": ["A carrier's mass is the harmonic mean over directions.", "The distance to the next band is the least at one k-point, among the states within 0.1 eV of the edge.", "Spin–orbit coupling on its heavy atoms can change the masses markedly.", "Coordinates of k are in the reciprocal axes of the conventional cell.", "The remaining notes are on the crystal's structure and ground state.", "The gap of a halide in r²SCAN+rVV10 is typically 25 to 35% too narrow, by our tests."], "caution": "Some of these results are doubtful; see the notes after them.", "values": {"electron_mass_mₑ": 0.92, "electron_masses_by_direction_mₑ": {"in the ab plane": 3.1, "along c": 0.38}, "electron_density_of_states_mass_mₑ": 3.8, "effective_density_of_conduction_states_at_300_K_per_cm3": 1.9e+20, "conduction_bottom_at": "zone-boundary point k = (0.5, 0.5, 0)", "distance_to_the_next_conduction_band_eV": 0.28, "hole_mass_mₑ": 2.0, "hole_masses_by_direction_mₑ": {"in the ab plane": 29, "along c": 0.7}, "hole_density_of_states_mass_mₑ": 5.6, "effective_density_of_valence_states_at_300_K_per_cm3": 3.3e+20, "valence_top_at": "zone-boundary point k = (0.5, 0.5, 0.5)", "distance_to_the_next_valence_band_eV": 1.62}, "structure": {"cell": {"a": 10.57, "c": 6.903}, "sites": [["Cs", "8c", 0.0941, 0.2912, 0], ["In", "2a", 0, 0, 0.5515], ["Cl", "2a", 0, 0, 0.1663], ["Cl", "8c", 0.0913, 0.2866, 0.5008]], "relaxed_in": "r²SCAN+rVV10", "starting_structure": "a calculated one from the Alexandria database"}, "ground_state": {"method": "r²SCAN+rVV10", "program": "dft", "energy_above_hull_meV_per_atom": 63, "magnetic_order": "none"}, "notes_on_the_results": {"notes": ["HSE06 puts the conduction bottom near k = (0.02, 0, 0.49), so the electrons' masses may differ from these.", "The remaining notes are on the crystal's structure and ground state.", "The crystal's relaxation moved far from the starting structure."]}, "run_times": {"this_property": ["r²SCAN+rVV10 single point with band energies (10 atoms, 32 k-points, bands at 28 k-points): 27 s on 4 vCPUs (Intel Xeon).", "r²SCAN+rVV10 single point with band energies, 5 runs (10 atoms, 32 k-points): from 20 s (bands at 184 k-points) to 38 s (bands at 320 k-points) on 16 vCPUs (Intel Xeon), summing to 2.0 min.", "BoltzTraP2, band interpolation and Boltzmann transport (10 atoms, 4 bands, 703 irreducible k-points): 12 s on 4 vCPUs (Intel Xeon).", "Together these used 35 vCPU-minutes."]}}